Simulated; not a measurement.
{"material": "amorphous Ge₂₄Se₆₀S₁₆", "nominal_atomic_percent": {"Ge": 24.0, "S": 16.0, "Se": 60.0}, "how_its_cells_were_made": "A learned potential (a NEP) cooled 6 melts of about 100 atoms (starting temperature 1200 K) at 0.7 K/ps, under 0.3 GPa, and another, PET-MAD, annealed them. VASP, in r²SCAN+rVV10 without spin, then relaxed each glass's atoms and volume at 0 K. The melts were cooled under a load, which was chosen to bring six trial glasses near their measured densities. So fast a quench leaves more disorder than a real glass has, and the composition may really crystallise or unmix.", "cell": "Number 1 of 6. One cell's values scatter about the glass's.", "atoms_in_the_cell": {"Ge": 24, "S": 16, "Se": 60}, "structure": {"method": "A learned potential's quench, last relaxed in r²SCAN+rVV10 by our DFT code.", "cubic_cell_side_angstrom": 14.473, "positions_angstrom": {"Ge": [[0.83, 0.84, 2.35], [5.99, 0.92, 5.1], [8.99, 10.19, 12.17], [5.19, 7.8, 5.78], [13.25, 5.61, 9.27], [5.06, 6.76, 9.2], [3.33, 12.82, 2.41], [3.24, 1.32, 7.16], [10.91, 10.34, 3.6], [0.2, 4.22, 3.54], [10.53, 12.63, 5.64], [10.23, 5.57, 11.02], [1.84, 6.53, 10.73], [0.28, 7.17, 1.6], [7.32, 9.78, 8.9], [13.69, 10.04, 1.29], [8.84, 13.53, 13.18], [2.77, 5.93, 14.06], [7.54, 4.36, 10.17], [1.98, 13.62, 9.52], [13.81, 5.03, 6.39], [9.04, 7.18, 2.71], [5.85, 5.99, 2.71], [9.53, 1.7, 5.24]], "S": [[4.28, 6.52, 4.2], [4.47, 14.2, 6.19], [11.99, 4.26, 10.49], [4.94, 4.12, 1.8], [1.1, 0.94, 6.64], [2.49, 6.88, 1.57], [13.73, 5.18, 1.73], [7.34, 2.53, 8.9], [6.02, 6.3, 7.25], [9.28, 9.85, 10.0], [7.94, 0.33, 6.04], [12.71, 0.29, 0.12], [3.11, 11.72, 10.0], [0.2, 4.2, 8.28], [1.78, 2.72, 3.18], [7.77, 14.25, 11.33]], "Se": [[7.67, 8.91, 1.83], [2.6, 11.38, 0.61], [14.14, 7.43, 10.52], [3.28, 9.88, 3.99], [10.74, 8.02, 4.12], [5.26, 4.87, 10.6], [5.74, 8.72, 10.35], [7.73, 5.82, 4.14], [6.92, 9.39, 5.28], [11.46, 10.88, 1.37], [12.06, 12.76, 8.52], [11.28, 7.31, 12.21], [14.07, 1.8, 13.79], [11.48, 0.31, 5.3], [3.26, 1.13, 9.54], [12.87, 0.76, 2.3], [9.83, 12.57, 7.91], [12.25, 6.55, 7.31], [8.78, 4.12, 12.18], [13.36, 0.91, 10.68], [1.73, 4.22, 11.28], [3.32, 9.27, 6.24], [6.27, 7.32, 0.76], [4.85, 4.72, 14.14], [6.41, 0.0, 2.94], [12.36, 11.13, 5.31], [9.56, 1.06, 14.22], [9.98, 3.45, 6.79], [1.58, 0.78, 0.07], [9.04, 11.78, 3.97], [0.35, 11.96, 0.48], [12.59, 0.58, 8.45], [8.84, 6.07, 9.15], [4.93, 11.6, 3.65], [14.41, 8.86, 3.24], [8.96, 2.39, 3.04], [9.5, 8.23, 13.42], [13.89, 8.26, 14.19], [9.5, 2.1, 8.65], [1.04, 5.9, 4.99], [6.54, 1.47, 12.16], [4.45, 0.35, 1.69], [0.84, 4.7, 13.4], [9.74, 5.55, 1.06], [12.97, 3.34, 4.95], [6.31, 11.82, 8.15], [7.26, 1.52, 14.42], [5.21, 12.42, 10.13], [6.81, 10.78, 12.94], [2.78, 6.91, 8.61], [10.67, 4.06, 2.57], [8.39, 8.85, 6.98], [7.45, 12.27, 0.16], [4.08, 3.5, 6.87], [0.24, 13.51, 11.14], [1.23, 13.29, 7.26], [5.41, 3.2, 4.94], [10.5, 12.05, 12.42], [1.46, 13.46, 3.69], [3.06, 7.65, 12.42]]}}, "density": {"method": "The volume that VASP's r²SCAN+rVV10 gave after the learned potential's quench.", "known_error": "It was about 4% under the measured density in 32 chalcogenide glasses and films.", "g_per_cm3": 3.83}, "thermal_conductivity": {"method": "Calculated by the harmonic theory of Allen and Feldman, in r²SCAN+rVV10 without spin, by our plane-wave PAW DFT code. That relaxed the cell's atoms again at its volume, to 0.003 eV/Å, and found its force constants by perturbation theory, at 300 eV and Γ. They were interpolated to 4×4×4 wavevectors, with the long-ranged forces of the Born charges. A mode's diffusivity sums its couplings to the others by the heat flux, and we gave that sum's delta function a Gaussian's standard deviation of 0.45 meV, which is four spacings of the lower half of the modes. The modes have Bose–Einstein statistics, and the structure is frozen at every temperature. Anharmonicity, the long free paths of sound waves, any electrons' heat and a film's interfaces are left out.", "known_error": "It usually reads low, and it failed its check on changes. For about 35 chalcogenide glasses and films at room temperature, it gave a median of about 0.75 of the measured value, and 0.6 to 1.15 for eight in ten. Most bulk selenides read about 0.7, as did Ge₂Sb₂Te₅, the best-measured film, while one laboratory's films and two Te-rich glasses mostly read high. It followed the changes among bulk Ge–Ga–Se glasses, but among like tellurides it did worse than assuming none. Other temperatures are unchecked, and many such glasses soften or crystallise below 600 K.", "at_300_k_w_per_m_k": 0.134, "along_x_y_and_z_at_300_k_w_per_m_k": [0.14, 0.129, 0.134], "by_temperature_w_per_m_k": {"100 K": 0.121, "150 K": 0.128, "200 K": 0.131, "250 K": 0.133, "300 K": 0.134, "400 K": 0.135, "500 K": 0.136, "600 K": 0.136}}, "dielectric_response": {"method": "Perturbation theory in r²SCAN+rVV10 by our DFT code, on one shifted k-point, with the ions' part from the harmonic modes at Γ. One soft mode can dominate that part in a cell.", "known_error": "These weren't checked against measurements, and defect levels in a quenched cell's gap can inflate them. In 99 chalcogenide cells the electronic constant was a median 6% above that of a method in VASP, and the static one 9%.", "electronic_dielectric_constant": 5.75, "static_dielectric_constant": 7.26, "mean_born_charges_e": {"Ge": 2.39, "S": -1.28, "Se": -0.62}}, "run_times": ["r²SCAN+rVV10 relaxation, perturbation theory with a field and Allen–Feldman sums in our DFT code (100 atoms): 876 s on 16 vCPUs (AMD EPYC)."]}